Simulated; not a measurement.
{"formula": "CuAsO2", "space_group": "P-1", "property": "band gap", "method": {"name": "HSE06, without phonons or spin–orbit coupling, but for the values that name the coupling", "program": "dft", "known_error": "In our tests on 80 compounds of Cu or Ag, HSE06 missed the measured gap by 0.35 eV on average, and was usually too narrow."}, "notes": ["HSE06's band edges were sought on its k-mesh, at points where the ground state's bands lie at or near their edges, and where its own levels pointed to a narrower gap. So a place that symmetry doesn't fix is usually taken from those bands, and is only rough.", "Coordinates of k are in the reciprocal axes of the conventional cell.", "The remaining notes are on the crystal's structure and ground state.", "r²SCAN binds monovalent Cu in oxides too weakly against divalent Cu and the metal, by about 0.1 eV for each Cu atom in our test against measurement. So it makes Cu₂O unstable against CuO and Cu, though the real one is stable."], "structure": {"cell": {"a": 4.616, "b": 5.132, "c": 5.552, "alpha": 61.77, "beta": 71.4, "gamma": 75.54}, "sites": [["Cu", "2i", 0.0626, 0.2171, 0.0415], ["As", "2i", 0.3737, 0.3203, 0.4176], ["O", "2i", 0.2634, 0.895, 0.6514], ["O", "2i", 0.3969, 0.3174, 0.7387]], "relaxed_in": "r²SCAN+rVV10", "starting_structure": "a calculated one from the Alexandria database"}, "values": {"band_gap_eV": 2.38, "gap_type": "indirect", "valence_top_at": "near k = (0.17, −0.03, 0.17)", "conduction_bottom_at": "zone-boundary point k = (0.5, 0, 0.5)", "least_direct_gap_eV": 2.45, "least_direct_gap_at": "zone-boundary point k = (0.5, 0, 0.5)", "band_gap_with_spin_orbit_eV": 2.37}, "ground_state": {"method": "r²SCAN+rVV10", "program": "dft", "energy_above_hull_meV_per_atom": 117, "band_gap_eV": 1.34, "magnetic_order": "none"}, "notes_on_the_results": {"notes": ["The gap with spin–orbit coupling is HSE06's, less the 0.01 eV that the coupling takes from the gap in r²SCAN on this structure."]}, "run_times": {"this_property": ["HSE06 single point with band energies (8 atoms, 150 k-points, bands at 3 k-points): 18 s on 16 vCPUs (AMD EPYC).", "r²SCAN single point, 2 runs (8 atoms): 5 s (80 k-points) and 15 s (336 k-points) on 4 vCPUs (AMD EPYC).", "r²SCAN single point with band energies (8 atoms, 80 k-points, bands at 301 k-points): 6 s on 16 vCPUs (AMD EPYC).", "r²SCAN single point with band energies (8 atoms, 80 k-points, bands at 31 k-points): 7 s on 4 vCPUs (AMD EPYC).", "r²SCAN+SOC single point with band energies (8 atoms, 80 k-points, with a search for the band edges over many further k-points): 10 s on 16 vCPUs (AMD EPYC).", "Together these used 11 vCPU-minutes.", "Of these, the runs added for a study of the band edges with spin–orbit coupling (methods run: r²SCAN, r²SCAN+SOC) used 6.1 vCPU-minutes.", "A calculation may also rest on runs that weren't added for it."]}}